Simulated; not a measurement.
{"formula": "Ba2BiSbO6", "space_group": "R-3", "property": "electronic permittivity and Born charges", "method": {"name": "HSE06 perturbation theory, with the ions held, on the structure from r²SCAN", "program": "dft", "known_error": "In our tests of HSE06 on 19 crystals without moments, the electronic permittivity was typically 2% from the measured one, and at worst 35% too low."}, "notes": ["The indices and the reflectance, at normal incidence, hold well below the gap and above the vibrations, and the polarisability is by Clausius and Mossotti's relation. A single permittivity is a mean over directions, and the single index and the reflectance follow from the mean electronic permittivity. The principal indices are listed lowest first, and the birefringence is their spread.", "Tensors have x along a and y in the plane of a and b, and a Born tensor is that of the atom at its site's listed position, with a row for each direction of the field.", "The structure's stability wasn't tested in HSE06.", "The values leave out spin–orbit coupling.", "The remaining notes are on the crystal's structure and ground state.", "With spin–orbit coupling a gap in r²SCAN is usually too narrow, so it needn't be nearer the real one than the gap without."], "values": {"electronic_permittivity": 4.65, "refractive_index": 2.16, "principal_refractive_indices": [2.138, 2.165, 2.165], "birefringence": 0.027, "reflectance_below_the_gap": 0.134, "electronic_polarisability_Å3_per_formula_unit": 20.6, "electronic_permittivity_tensor": [[4.69, 0, 0], [0, 4.69, 0], [0, 0, 4.57]], "born_charges_e": [{"site": "Ba", "mean": 2.75, "tensor": [[2.8, -0.01, 0], [0.01, 2.8, 0], [0, 0, 2.66]]}, {"site": "Bi", "mean": 4.88, "tensor": [[4.98, -0.18, 0], [0.18, 4.98, 0], [0, 0, 4.67]]}, {"site": "Sb", "mean": 5.83, "tensor": [[5.79, 0.49, 0], [-0.49, 5.79, 0], [0, 0, 5.91]]}, {"site": "O", "mean": -2.7, "tensor": [[-3.07, -0.74, 0.96], [-0.65, -2.38, 0.61], [0.99, 0.58, -2.65]]}]}, "structure": {"cell": {"a": 6.08, "c": 14.73}, "sites": [["Ba", "6c", 0, 0, 0.251], ["Bi", "3a", 0, 0, 0], ["Sb", "3b", 0, 0, 0.5], ["O", "18f", 0.027, 0.4679, 0.2448]], "relaxed_in": "r²SCAN", "starting_structure": "a measured one from the Crystallography Open Database"}, "ground_state": {"method": "r²SCAN", "program": "dft", "energy_above_hull_meV_per_atom": 0, "magnetic_order": "none"}, "notes_on_the_results": {"notes": ["The remaining notes are on the crystal's structure and ground state.", "Without spin–orbit coupling, a wide gap in r²SCAN of an oxide of Bi is typically within about 10% of the measured edge of absorption."]}, "run_times": {"this_property": ["HSE06 single point (10 atoms, 16 k-points): 7 s on 16 vCPUs (AMD EPYC).", "HSE06 DFPT permittivity and Born charges with their ground state (10 atoms, 16 k-points, 144-point k-mesh for the field's response in a reduced basis, 384-point k-mesh for the sum of the electric susceptibility, 2×2×2 k-mesh for the exact exchange in that response): 9.1 min on 32 vCPUs (AMD EPYC).", "Together these used 4.9 vCPU-hours."]}}